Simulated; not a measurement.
{"material": "amorphous B₀.₉Pr₀.₁O₁.₅ on GaN", "family": "amorphous insulators on GaN and silicon carbide", "design": {"channel": "GaN", "host": "B", "guest": "Pr", "share": 0.1, "nitrogen": 0}, "what": "one periodic stack of amorphous B₀.₉Pr₀.₁O₁.₅ and GaN(0001), with two interfaces", "formula": "Ga120Pr5B47H18N120O87", "method": "Quenched from the melt with the learned potential PET-MAD, and partly relaxed in r²SCAN (our DFT code) with the channel's inner planes held. The barriers use this stack's line-up, HSE06 edges for the channel, and dielectric-dependent PBE0 edges for the vibrating glass. The channel is two mirrored halves, whose backs are capped with hydrogen and face each other across a gap.", "check_against_measurements": {"summary": "Barriers for holes were compared with 18 photoemission values from three groups, mostly of simple oxides on GaN. A change of insulator within one group's values was 0.63 eV off, against 1.03 eV for predicting no change, but among the metal oxides alone it was hardly better than predicting no change. Barriers for electrons failed the same check (1.6 eV off, no better than no change), and oxynitrides, the interface's own dipole and the other properties are unchecked.", "properties": {"barrier for holes": {"bar": "missed, with an error in a change of 0.63 eV, where 0.5 was allowed and predicting no change gives 1.03", "least_change_taken_as_resolved": "0.65 eV"}}, "failed": {"barrier for electrons": "an error in a change of 1.63 eV, against a bar of 0.50 and 1.60 for predicting no change"}}, "known_limit": "Against 12 measured cases on GaN and SiC, ten of this method's conduction edges were within about 0.8 eV, as often high as low. MgO's was about 3 eV too low, and that of an oxide of Al and Ti 1.5 eV too high. So a change in the barrier for electrons between insulators was no better than predicting none. Where our DFT code holds a lanthanide's 4f shell in the core, it uses pslibrary's PAW files with an added f projector. That projector was set by agreement with VASP, so a repeat in VASP isn't wholly independent.", "caveats": ["The learned potential treated Pr as La. DFT has Pr with its 4f shell in the core, so the edges leave out any 4f levels.", "By our own rule, a cell is partly crystallised if its cations' strongest Bragg peak is over half a perfect crystal's. Glassy ones have 0.15 to 0.4 of it, and some lie between.", "The hybrid's gaps of these glasses can miss those of real films by about 2 eV either way. Silica's is 9.9 eV against a measured 8.9 (Afanas'ev and Stesmans, 2000), and MgO's barriers on GaN are 2.3 eV for holes and 0.1 for electrons, against a measured 1.2 and 2.8 (Supardan and colleagues, 2019)."], "quench_ps": 13.8, "partly_crystallised": false, "strongest_bragg_peak_of_the_cations": 0.135, "barriers_ev": {"electrons": 3.295, "holes": 2.641}, "r2scan_gap_at_one_k_point_ev": 2.282, "largest_force_left_ev_angstrom": 0.089, "structure_from_learned_potential": {"lattice_angstrom": [[9.567, 5.524, 0.0], [-9.567, 5.524, 0.0], [0.0, 0.0, 48.472]], "sites_fractional": [["Ga", 0.9988, 0.4956, 0.5779], ["Ga", 0.165, 0.8315, 0.5783], ["Ga", 0.9935, 0.0001, 0.5786], ["Ga", 0.1625, 0.3315, 0.5777], ["Ga", 0.331, 0.6672, 0.5789], ["Ga", 0.3298, 0.1653, 0.5769], ["Ga", 0.4948, 0.4995, 0.5777], ["Ga", 0.6674, 0.8345, 0.5764], ["Ga", 0.5008, 0.001, 0.5795], ["Ga", 0.6626, 0.3336, 0.5788], ["Ga", 0.8226, 0.6621, 0.5775], ["Ga", 0.8239, 0.163, 0.5799], ["N", 0.1632, 0.6651, 0.5652], ["N", 0.3314, 0.9961, 0.5656], ["N", 0.1615, 0.1621, 0.5651], ["N", 0.3287, 0.5005, 0.5654], ["N", 0.4986, 0.8322, 0.5656], ["N", 0.4972, 0.3339, 0.5652], ["N", 0.6624, 0.6649, 0.5638], ["N", 0.8315, 0.0028, 0.5643], ["N", 0.6624, 0.1693, 0.5652], ["N", 0.8333, 0.501, 0.5657], ["N", 0.9952, 0.8301, 0.5673], ["N", 0.9933, 0.3261, 0.5654], ["Ga", 0.1664, 0.6663, 0.5252], ["Ga", 0.3338, 0.9992, 0.5254], ["Ga", 0.1658, 0.1659, 0.5251], ["Ga", 0.3328, 0.5005, 0.5253], ["Ga", 0.4997, 0.8333, 0.5254], ["Ga", 0.5003, 0.3337, 0.5251], ["Ga", 0.6661, 0.6665, 0.5244], ["Ga", 0.8334, 0.0012, 0.5249], ["Ga", 0.6664, 0.167, 0.5254], ["Ga", 0.8335, 0.4999, 0.5253], ["Ga", 0.9995, 0.833, 0.5257], ["Ga", 0.9986, 0.3314, 0.5253], ["N", 0.0, 0.5, 0.5121], ["N", 0.1667, 0.8333, 0.5121], ["N", 0.0, 0.0, 0.5121], ["N", 0.1667, 0.3333, 0.5121], ["N", 0.3333, 0.6667, 0.5121], ["N", 0.3333, 0.1667, 0.5121], ["N", 0.5, 0.5, 0.5121], ["N", 0.6667, 0.8333, 0.5121], ["N", 0.5, 0.0, 0.5121], ["N", 0.6667, 0.3333, 0.5121], ["N", 0.8333, 0.6667, 0.5121], ["N", 0.8333, 0.1667, 0.5121], ["Ga", 0.0, 0.5, 0.4717], ["Ga", 0.1667, 0.8333, 0.4717], ["Ga", 0.0, 0.0, 0.4717], ["Ga", 0.1667, 0.3333, 0.4717], ["Ga", 0.3333, 0.6667, 0.4717], ["Ga", 0.3333, 0.1667, 0.4717], ["Ga", 0.5, 0.5, 0.4717], ["Ga", 0.6667, 0.8333, 0.4717], ["Ga", 0.5, 0.0, 0.4717], ["Ga", 0.6667, 0.3333, 0.4717], ["Ga", 0.8333, 0.6667, 0.4717], ["Ga", 0.8333, 0.1667, 0.4717], ["N", 0.1667, 0.6667, 0.4585], ["N", 0.3333, 1.0, 0.4585], ["N", 0.1667, 0.1667, 0.4585], ["N", 0.3333, 0.5, 0.4585], ["N", 0.5, 0.8333, 0.4585], ["N", 0.5, 0.3333, 0.4585], ["N", 0.6667, 0.6667, 0.4585], ["N", 0.8333, 1.0, 0.4585], ["N", 0.6667, 0.1667, 0.4585], ["N", 0.8333, 0.5, 0.4585], ["N", 0.0, 0.8333, 0.4585], ["N", 1.0, 0.3333, 0.4585], ["Ga", 0.1667, 0.6667, 0.4181], ["Ga", 0.3333, 1.0, 0.4181], ["Ga", 0.1667, 0.1667, 0.4181], ["Ga", 0.3333, 0.5, 0.4181], ["Ga", 0.5, 0.8333, 0.4181], ["Ga", 0.5, 0.3333, 0.4181], ["Ga", 0.6667, 0.6667, 0.4181], ["Ga", 0.8333, 1.0, 0.4181], ["Ga", 0.6667, 0.1667, 0.4181], ["Ga", 0.8333, 0.5, 0.4181], ["Ga", 0.0, 0.8333, 0.4181], ["Ga", 1.0, 0.3333, 0.4181], ["N", 0.0, 0.5, 0.4049], ["N", 0.1667, 0.8333, 0.4049], ["N", 0.0, 0.0, 0.4049], ["N", 0.1667, 0.3333, 0.4049], ["N", 0.3333, 0.6667, 0.4049], ["N", 0.3333, 0.1667, 0.4049], ["N", 0.5, 0.5, 0.4049], ["N", 0.6667, 0.8333, 0.4049], ["N", 0.5, 0.0, 0.4049], ["N", 0.6667, 0.3333, 0.4049], ["N", 0.8333, 0.6667, 0.4049], ["N", 0.8333, 0.1667, 0.4049], ["Ga", 0.0, 0.5, 0.3645], ["Ga", 0.1667, 0.8333, 0.3645], ["Ga", 0.0, 0.0, 0.3645], ["Ga", 0.1667, 0.3333, 0.3645], ["Ga", 0.3333, 0.6667, 0.3645], ["Ga", 0.3333, 0.1667, 0.3645], ["Ga", 0.5, 0.5, 0.3645], ["Ga", 0.6667, 0.8333, 0.3645], ["Ga", 0.5, 0.0, 0.3645], ["Ga", 0.6667, 0.3333, 0.3645], ["Ga", 0.8333, 0.6667, 0.3645], ["Ga", 0.8333, 0.1667, 0.3645], ["N", 0.1667, 0.6667, 0.3513], ["N", 0.3333, 1.0, 0.3513], ["N", 0.1667, 0.1667, 0.3513], ["N", 0.3333, 0.5, 0.3513], ["N", 0.5, 0.8333, 0.3513], ["N", 0.5, 0.3333, 0.3513], ["N", 0.6667, 0.6667, 0.3513], ["N", 0.8333, 1.0, 0.3513], ["N", 0.6667, 0.1667, 0.3513], ["N", 0.8333, 0.5, 0.3513], ["N", 0.0, 0.8333, 0.3513], ["N", 1.0, 0.3333, 0.3513], ["H", 0.3333, 1.0, 0.3303], ["H", 0.1667, 0.1667, 0.3303], ["H", 0.3333, 0.5, 0.3303], ["H", 0.5, 0.8333, 0.3303], ["H", 0.6667, 0.6667, 0.3303], ["H", 0.6667, 0.1667, 0.3303], ["H", 0.8333, 0.5, 0.3303], ["H", 0.0, 0.8333, 0.3303], ["H", 1.0, 0.3333, 0.3303], ["Ga", 0.0107, 0.5012, 0.002], ["Ga", 0.1609, 0.8302, 0.0002], ["Ga", 0.9925, 0.993, 0.0029], ["Ga", 0.1646, 0.3331, 0.0007], ["Ga", 0.3186, 0.654, 0.003], ["Ga", 0.3311, 0.1645, 0.0], ["Ga", 0.5042, 0.497, 0.9968], ["Ga", 0.6609, 0.8272, 0.9985], ["Ga", 0.4934, 0.9968, 0.9985], ["Ga", 0.6763, 0.3291, 0.9971], ["Ga", 0.8206, 0.6549, 0.0008], ["Ga", 0.8281, 0.1601, 0.9995], ["N", 0.1653, 0.6702, 0.0161], ["N", 0.3273, 0.9967, 0.0128], ["N", 0.1634, 0.1645, 0.0143], ["N", 0.3329, 0.4953, 0.0134], ["N", 0.4908, 0.8263, 0.0111], ["N", 0.5049, 0.3296, 0.0107], ["N", 0.6585, 0.6634, 0.0142], ["N", 0.8268, 0.9945, 0.0134], ["N", 0.6613, 0.158, 0.0133], ["N", 0.8391, 0.4967, 0.0127], ["N", 0.9906, 0.8242, 0.0128], ["N", 0.9953, 0.3267, 0.0134], ["Ga", 0.1665, 0.6674, 0.0551], ["Ga", 0.333, 0.9997, 0.0532], ["Ga", 0.1669, 0.1669, 0.054], ["Ga", 0.3342, 0.499, 0.0536], ["Ga", 0.4996, 0.8334, 0.0527], ["Ga", 0.5016, 0.3334, 0.0521], ["Ga", 0.6648, 0.6663, 0.0536], ["Ga", 0.8319, 0.9995, 0.0535], ["Ga", 0.6659, 0.1659, 0.053], ["Ga", 0.8337, 0.499, 0.0532], ["Ga", 0.9987, 0.8314, 0.0536], ["Ga", 0.9991, 0.3317, 0.0537], ["N", 0.0, 0.5, 0.0668], ["N", 0.1667, 0.8333, 0.0668], ["N", 0.0, 0.0, 0.0668], ["N", 0.1667, 0.3333, 0.0668], ["N", 0.3333, 0.6667, 0.0668], ["N", 0.3333, 0.1667, 0.0668], ["N", 0.5, 0.5, 0.0668], ["N", 0.6667, 0.8333, 0.0668], ["N", 0.5, 0.0, 0.0668], ["N", 0.6667, 0.3333, 0.0668], ["N", 0.8333, 0.6667, 0.0668], ["N", 0.8333, 0.1667, 0.0668], ["Ga", 0.0, 0.5, 0.1072], ["Ga", 0.1667, 0.8333, 0.1072], ["Ga", 0.0, 0.0, 0.1072], ["Ga", 0.1667, 0.3333, 0.1072], ["Ga", 0.3333, 0.6667, 0.1072], ["Ga", 0.3333, 0.1667, 0.1072], ["Ga", 0.5, 0.5, 0.1072], ["Ga", 0.6667, 0.8333, 0.1072], ["Ga", 0.5, 0.0, 0.1072], ["Ga", 0.6667, 0.3333, 0.1072], ["Ga", 0.8333, 0.6667, 0.1072], ["Ga", 0.8333, 0.1667, 0.1072], ["N", 0.1667, 0.6667, 0.1204], ["N", 0.3333, 1.0, 0.1204], ["N", 0.1667, 0.1667, 0.1204], ["N", 0.3333, 0.5, 0.1204], ["N", 0.5, 0.8333, 0.1204], ["N", 0.5, 0.3333, 0.1204], ["N", 0.6667, 0.6667, 0.1204], ["N", 0.8333, 1.0, 0.1204], ["N", 0.6667, 0.1667, 0.1204], ["N", 0.8333, 0.5, 0.1204], ["N", 0.0, 0.8333, 0.1204], ["N", 1.0, 0.3333, 0.1204], ["Ga", 0.1667, 0.6667, 0.1607], ["Ga", 0.3333, 1.0, 0.1607], ["Ga", 0.1667, 0.1667, 0.1607], ["Ga", 0.3333, 0.5, 0.1607], ["Ga", 0.5, 0.8333, 0.1607], ["Ga", 0.5, 0.3333, 0.1607], ["Ga", 0.6667, 0.6667, 0.1607], ["Ga", 0.8333, 1.0, 0.1607], ["Ga", 0.6667, 0.1667, 0.1607], ["Ga", 0.8333, 0.5, 0.1607], ["Ga", 0.0, 0.8333, 0.1607], ["Ga", 1.0, 0.3333, 0.1607], ["N", 0.0, 0.5, 0.1739], ["N", 0.1667, 0.8333, 0.1739], ["N", 0.0, 0.0, 0.1739], ["N", 0.1667, 0.3333, 0.1739], ["N", 0.3333, 0.6667, 0.1739], ["N", 0.3333, 0.1667, 0.1739], ["N", 0.5, 0.5, 0.1739], ["N", 0.6667, 0.8333, 0.1739], ["N", 0.5, 0.0, 0.1739], ["N", 0.6667, 0.3333, 0.1739], ["N", 0.8333, 0.6667, 0.1739], ["N", 0.8333, 0.1667, 0.1739], ["Ga", 0.0, 0.5, 0.2143], ["Ga", 0.1667, 0.8333, 0.2143], ["Ga", 0.0, 0.0, 0.2143], ["Ga", 0.1667, 0.3333, 0.2143], ["Ga", 0.3333, 0.6667, 0.2143], ["Ga", 0.3333, 0.1667, 0.2143], ["Ga", 0.5, 0.5, 0.2143], ["Ga", 0.6667, 0.8333, 0.2143], ["Ga", 0.5, 0.0, 0.2143], ["Ga", 0.6667, 0.3333, 0.2143], ["Ga", 0.8333, 0.6667, 0.2143], ["Ga", 0.8333, 0.1667, 0.2143], ["N", 0.1667, 0.6667, 0.2275], ["N", 0.3333, 1.0, 0.2275], ["N", 0.1667, 0.1667, 0.2275], ["N", 0.3333, 0.5, 0.2275], ["N", 0.5, 0.8333, 0.2275], ["N", 0.5, 0.3333, 0.2275], ["N", 0.6667, 0.6667, 0.2275], ["N", 0.8333, 1.0, 0.2275], ["N", 0.6667, 0.1667, 0.2275], ["N", 0.8333, 0.5, 0.2275], ["N", 0.0, 0.8333, 0.2275], ["N", 1.0, 0.3333, 0.2275], ["H", 0.3333, 1.0, 0.2486], ["H", 0.1667, 0.1667, 0.2486], ["H", 0.3333, 0.5, 0.2486], ["H", 0.5, 0.8333, 0.2486], ["H", 0.6667, 0.6667, 0.2486], ["H", 0.6667, 0.1667, 0.2486], ["H", 0.8333, 0.5, 0.2486], ["H", 0.0, 0.8333, 0.2486], ["H", 1.0, 0.3333, 0.2486], ["B", 0.2572, 0.3243, 0.8029], ["O", 0.2232, 0.1901, 0.6495], ["O", 0.271, 0.1392, 0.963], ["O", 0.3241, 0.7158, 0.8036], ["Pr", 0.7014, 0.5345, 0.8827], ["B", 0.7785, 0.4957, 0.626], ["O", 0.4112, 0.4474, 0.9631], ["O", 0.2442, 0.3724, 0.7422], ["B", 0.8171, 0.424, 0.8048], ["O", 0.48, 0.1072, 0.9168], ["B", 0.4796, 0.0353, 0.7079], ["O", 0.7712, 0.2886, 0.8177], ["B", 0.4451, 0.4281, 0.9376], ["O", 0.0393, 0.3792, 0.7533], ["O", 0.0151, 0.2877, 0.6979], ["O", 0.6495, 0.8357, 0.8371], ["O", 0.3251, 0.8623, 0.7683], ["O", 0.3203, 0.6887, 0.6165], ["O", 0.9191, 0.7274, 0.7771], ["O", 0.5814, 0.5018, 0.9283], ["B", 0.1577, 0.0681, 0.7488], ["B", 0.1449, 0.1264, 0.9621], ["B", 0.9304, 0.3432, 0.7725], ["B", 0.6167, 0.2086, 0.9107], ["Pr", 0.5154, 0.6914, 0.7979], ["O", 0.215, 0.9946, 0.7592], ["O", 0.5354, 0.1669, 0.6967], ["O", 0.0947, 0.9023, 0.88], ["O", 0.3041, 0.8854, 0.9291], ["O", 0.6949, 0.4354, 0.7981], ["O", 0.8051, 0.6936, 0.9285], ["O", 0.5997, 0.8145, 0.678], ["O", 0.6327, 0.6452, 0.655], ["O", 0.9017, 0.4414, 0.7798], ["O", 0.6963, 0.367, 0.6161], ["B", 0.6791, 0.7791, 0.6629], ["O", 0.8078, 0.4942, 0.7065], ["O", 0.6743, 0.8225, 0.9614], ["B", 0.0229, 0.6657, 0.821], ["O", 0.1324, 0.2555, 0.9628], ["B", 0.9135, 0.9477, 0.7476], ["O", 0.4623, 0.6879, 0.7508], ["O", 0.0897, 0.8768, 0.6606], ["O", 0.2235, 0.1968, 0.8125], ["O", 0.3808, 0.1119, 0.6593], ["O", 0.5195, 0.3471, 0.6734], ["B", 0.1949, 0.0314, 0.8722], ["O", 0.9098, 0.5412, 0.8233], ["O", 0.6733, 0.6126, 0.7743], ["O", 0.0002, 0.4219, 0.6625], ["O", 0.0249, 0.4668, 0.6141], ["B", 0.2368, 0.2284, 0.908], ["O", 0.8032, 0.8534, 0.765], ["O", 0.3862, 0.438, 0.8089], ["O", 0.721, 0.1848, 0.9221], ["O", 0.0185, 0.0067, 0.9637], ["O", 0.378, 0.9984, 0.7274], ["B", 0.425, 0.0053, 0.9367], ["O", 0.2769, 0.6387, 0.7154], ["O", 0.3485, 0.152, 0.6133], ["Pr", 0.0307, 0.0309, 0.6815], ["O", 0.6919, 0.4354, 0.7495], ["B", 0.6274, 0.5997, 0.6285], ["O", 0.8596, 0.2085, 0.7815], ["O", 0.101, 0.405, 0.9299], ["O", 0.1797, 0.8104, 0.6177], ["B", 0.4904, 0.4062, 0.6956], ["O", 0.1974, 0.3247, 0.6138], ["B", 0.142, 0.5263, 0.9451], ["B", 0.1093, 0.2924, 0.9367], ["B", 0.3202, 0.1552, 0.6394], ["O", 0.1542, 0.5215, 0.9734], ["B", 0.032, 0.773, 0.8663], ["O", 0.1725, 0.6425, 0.9309], ["O", 0.1031, 0.1984, 0.9166], ["O", 0.5726, 0.5494, 0.8401], ["B", 0.3012, 0.1839, 0.8336], ["B", 0.6557, 0.0557, 0.6292], ["O", 0.3505, 0.3641, 0.7006], ["B", 0.6845, 0.4875, 0.774], ["B", 0.8018, 0.7329, 0.7716], ["O", 0.4885, 0.018, 0.9614], ["O", 0.0365, 0.0491, 0.7602], ["O", 0.5885, 0.4915, 0.7136], ["O", 0.7576, 0.6097, 0.6174], ["B", 0.4801, 0.2081, 0.6762], ["O", 0.1643, 0.3446, 0.7882], ["O", 0.424, 0.2979, 0.8416], ["Pr", 0.8231, 0.9151, 0.9293], ["B", 0.7047, 0.5922, 0.9436], ["B", 0.0174, 0.3106, 0.6713], ["O", 0.1076, 0.7114, 0.7933], ["O", 0.9303, 0.6605, 0.8776], ["B", 0.2591, 0.7659, 0.789], ["B", 0.2702, 0.3, 0.7229], ["B", 0.1478, 0.8164, 0.6481], ["O", 0.3502, 0.3481, 0.9172], ["O", 0.9644, 0.984, 0.6165], ["B", 0.1478, 0.3602, 0.761], ["O", 0.0382, 0.2276, 0.6523], ["B", 0.7203, 0.9835, 0.8352], ["B", 0.3724, 0.6667, 0.7325], ["O", 0.1295, 0.7729, 0.9644], ["O", 0.8164, 0.8849, 0.6554], ["B", 0.5945, 0.9369, 0.6777], ["O", 0.8934, 0.5356, 0.6418], ["O", 0.08, 0.7708, 0.8393], ["O", 0.2472, 0.1447, 0.8895], ["O", 0.8247, 0.1519, 0.9614], ["B", 0.9717, 0.4699, 0.6384], ["O", 0.7835, 0.1292, 0.6167], ["O", 0.2089, 0.7368, 0.6565], ["O", 0.647, 0.3165, 0.8942], ["O", 0.217, 0.1558, 0.7256], ["O", 0.2449, 0.0574, 0.8456], ["B", 0.7562, 0.2153, 0.9493], ["B", 0.2484, 0.7361, 0.6291], ["O", 0.9063, 0.9327, 0.7204], ["B", 0.4705, 0.4303, 0.8314], ["O", 0.5092, 0.5286, 0.6147], ["B", 0.3055, 0.9492, 0.751], ["B", 0.7803, 0.1875, 0.8049], ["O", 0.7934, 0.0187, 0.8597], ["B", 0.1547, 0.253, 0.6367], ["O", 0.5297, 0.0011, 0.6164], ["O", 0.6547, 0.0348, 0.6579], ["O", 0.708, 0.0482, 0.8133], ["Pr", 0.024, 0.5187, 0.7114], ["B", 0.7025, 0.4773, 0.7219], ["B", 0.0253, 0.706, 0.7686], ["B", 0.8335, 0.9051, 0.6264], ["O", 0.0602, 0.6915, 0.7438], ["O", 0.7359, 0.3138, 0.9625], ["O", 0.7242, 0.7943, 0.8838], ["O", 0.7082, 0.5583, 0.9703], ["O", 0.7106, 0.83, 0.6128], ["B", 0.2034, 0.7714, 0.9425], ["O", 0.5238, 0.9464, 0.7003], ["B", 0.7238, 0.8702, 0.8637]]}, "structure_after_r2scan": {"lattice_angstrom": [[9.567, 5.524, 0.0], [-9.567, 5.524, 0.0], [0.0, 0.0, 48.472]], "sites_fractional": [["Ga", 0.0004, 0.4955, 0.5782], ["Ga", 0.167, 0.8328, 0.5786], ["Ga", 0.9968, 0.0015, 0.5783], ["Ga", 0.1673, 0.3327, 0.5776], ["Ga", 0.3329, 0.6686, 0.5795], ["Ga", 0.3318, 0.1658, 0.5781], ["Ga", 0.4968, 0.5014, 0.579], ["Ga", 0.6711, 0.8348, 0.5773], ["Ga", 0.5032, 0.0016, 0.58], ["Ga", 0.6637, 0.3335, 0.5788], ["Ga", 0.8251, 0.6618, 0.5778], ["Ga", 0.8262, 0.1634, 0.5798], ["N", 0.1648, 0.666, 0.5657], ["N", 0.3336, 0.9967, 0.5659], ["N", 0.1648, 0.1627, 0.5649], ["N", 0.3323, 0.5036, 0.5656], ["N", 0.5015, 0.8327, 0.5662], ["N", 0.4979, 0.3351, 0.5659], ["N", 0.6651, 0.6654, 0.5643], ["N", 0.8335, 0.0032, 0.5644], ["N", 0.6643, 0.1696, 0.5653], ["N", 0.835, 0.5006, 0.5658], ["N", 0.9972, 0.8303, 0.5675], ["N", 0.9971, 0.3271, 0.5659], ["Ga", 0.1667, 0.6665, 0.5254], ["Ga", 0.3341, 0.9996, 0.5256], ["Ga", 0.1665, 0.166, 0.525], ["Ga", 0.3337, 0.5012, 0.5254], ["Ga", 0.5001, 0.8333, 0.5258], ["Ga", 0.5, 0.334, 0.5255], ["Ga", 0.6662, 0.6664, 0.5247], ["Ga", 0.8334, 0.0011, 0.5249], ["Ga", 0.6664, 0.1669, 0.5254], ["Ga", 0.8337, 0.5, 0.5253], ["Ga", 0.9997, 0.8329, 0.5257], ["Ga", 0.9991, 0.3315, 0.5255], ["N", 0.0, 0.5, 0.5121], ["N", 0.1667, 0.8333, 0.5121], ["N", 0.0, 0.0, 0.5121], ["N", 0.1667, 0.3333, 0.5121], ["N", 0.3333, 0.6667, 0.5121], ["N", 0.3333, 0.1667, 0.5121], ["N", 0.5, 0.5, 0.5121], ["N", 0.6667, 0.8333, 0.5121], ["N", 0.5, 0.0, 0.5121], ["N", 0.6667, 0.3333, 0.5121], ["N", 0.8333, 0.6667, 0.5121], ["N", 0.8333, 0.1667, 0.5121], ["Ga", 0.0, 0.5, 0.4717], ["Ga", 0.1667, 0.8333, 0.4717], ["Ga", 0.0, 0.0, 0.4717], ["Ga", 0.1667, 0.3333, 0.4717], ["Ga", 0.3333, 0.6667, 0.4717], ["Ga", 0.3333, 0.1667, 0.4717], ["Ga", 0.5, 0.5, 0.4717], ["Ga", 0.6667, 0.8333, 0.4717], ["Ga", 0.5, 0.0, 0.4717], ["Ga", 0.6667, 0.3333, 0.4717], ["Ga", 0.8333, 0.6667, 0.4717], ["Ga", 0.8333, 0.1667, 0.4717], ["N", 0.1667, 0.6667, 0.4585], ["N", 0.3333, 1.0, 0.4585], ["N", 0.1667, 0.1667, 0.4585], ["N", 0.3333, 0.5, 0.4585], ["N", 0.5, 0.8333, 0.4585], ["N", 0.5, 0.3333, 0.4585], ["N", 0.6667, 0.6667, 0.4585], ["N", 0.8333, 1.0, 0.4585], ["N", 0.6667, 0.1667, 0.4585], ["N", 0.8333, 0.5, 0.4585], ["N", 0.0, 0.8333, 0.4585], ["N", 1.0, 0.3333, 0.4585], ["Ga", 0.1667, 0.6667, 0.4181], ["Ga", 0.3333, 1.0, 0.4181], ["Ga", 0.1667, 0.1667, 0.4181], ["Ga", 0.3333, 0.5, 0.4181], ["Ga", 0.5, 0.8333, 0.4181], ["Ga", 0.5, 0.3333, 0.4181], ["Ga", 0.6667, 0.6667, 0.4181], ["Ga", 0.8333, 1.0, 0.4181], ["Ga", 0.6667, 0.1667, 0.4181], ["Ga", 0.8333, 0.5, 0.4181], ["Ga", 0.0, 0.8333, 0.4181], ["Ga", 1.0, 0.3333, 0.4181], ["N", 0.0, 0.5, 0.4049], ["N", 0.1667, 0.8333, 0.4049], ["N", 0.0, 0.0, 0.4049], ["N", 0.1667, 0.3333, 0.4049], ["N", 0.3333, 0.6667, 0.4049], ["N", 0.3333, 0.1667, 0.4049], ["N", 0.5, 0.5, 0.4049], ["N", 0.6667, 0.8333, 0.4049], ["N", 0.5, 0.0, 0.4049], ["N", 0.6667, 0.3333, 0.4049], ["N", 0.8333, 0.6667, 0.4049], ["N", 0.8333, 0.1667, 0.4049], ["Ga", 0.0, 0.5, 0.3645], ["Ga", 0.1667, 0.8333, 0.3645], ["Ga", 0.0, 0.0, 0.3645], ["Ga", 0.1667, 0.3333, 0.3645], ["Ga", 0.3333, 0.6667, 0.3645], ["Ga", 0.3333, 0.1667, 0.3645], ["Ga", 0.5, 0.5, 0.3645], ["Ga", 0.6667, 0.8333, 0.3645], ["Ga", 0.5, 0.0, 0.3645], ["Ga", 0.6667, 0.3333, 0.3645], ["Ga", 0.8333, 0.6667, 0.3645], ["Ga", 0.8333, 0.1667, 0.3645], ["N", 0.1667, 0.6667, 0.3513], ["N", 0.3333, 1.0, 0.3513], ["N", 0.1667, 0.1667, 0.3513], ["N", 0.3333, 0.5, 0.3513], ["N", 0.5, 0.8333, 0.3513], ["N", 0.5, 0.3333, 0.3513], ["N", 0.6667, 0.6667, 0.3513], ["N", 0.8333, 1.0, 0.3513], ["N", 0.6667, 0.1667, 0.3513], ["N", 0.8333, 0.5, 0.3513], ["N", 0.0, 0.8333, 0.3513], ["N", 1.0, 0.3333, 0.3513], ["H", 0.3333, 1.0, 0.3303], ["H", 0.1667, 0.1667, 0.3303], ["H", 0.3333, 0.5, 0.3303], ["H", 0.5, 0.8333, 0.3303], ["H", 0.6667, 0.6667, 0.3303], ["H", 0.6667, 0.1667, 0.3303], ["H", 0.8333, 0.5, 0.3303], ["H", 0.0, 0.8333, 0.3303], ["H", 1.0, 0.3333, 0.3303], ["Ga", 0.9887, 0.4916, 0.0011], ["Ga", 0.17, 0.8331, 0.9993], ["Ga", 0.001, 0.0014, 0.0016], ["Ga", 0.1723, 0.3412, 0.0009], ["Ga", 0.3214, 0.6597, 0.0011], ["Ga", 0.3359, 0.1676, 0.9993], ["Ga", 0.5041, 0.5007, 0.9987], ["Ga", 0.6633, 0.8321, 0.9986], ["Ga", 0.5016, 0.0092, 0.9993], ["Ga", 0.6824, 0.3337, 0.9993], ["Ga", 0.8289, 0.6652, 0.001], ["Ga", 0.8361, 0.1641, 0.0003], ["N", 0.1566, 0.6627, 0.0141], ["N", 0.3326, 0.0015, 0.0133], ["N", 0.1691, 0.1711, 0.0139], ["N", 0.3386, 0.5012, 0.0139], ["N", 0.4928, 0.8334, 0.0108], ["N", 0.5086, 0.3328, 0.0109], ["N", 0.6632, 0.668, 0.0136], ["N", 0.8329, 0.9976, 0.0134], ["N", 0.6721, 0.1654, 0.0143], ["N", 0.8331, 0.504, 0.0152], ["N", 0.0013, 0.8334, 0.0118], ["N", 0.0028, 0.3329, 0.0131], ["Ga", 0.1648, 0.6662, 0.0538], ["Ga", 0.3333, 0.0004, 0.0533], ["Ga", 0.1674, 0.1675, 0.0537], ["Ga", 0.3345, 0.4999, 0.0537], ["Ga", 0.4992, 0.8338, 0.0525], ["Ga", 0.5017, 0.3334, 0.0524], ["Ga", 0.6655, 0.6667, 0.0534], ["Ga", 0.8329, 0.9996, 0.0535], ["Ga", 0.6673, 0.1667, 0.0537], ["Ga", 0.8332, 0.5004, 0.0544], ["Ga", 0.0004, 0.8328, 0.053], ["Ga", 0.0005, 0.3333, 0.0537], ["N", 0.0, 0.5, 0.0668], ["N", 0.1667, 0.8333, 0.0668], ["N", 0.0, 0.0, 0.0668], ["N", 0.1667, 0.3333, 0.0668], ["N", 0.3333, 0.6667, 0.0668], ["N", 0.3333, 0.1667, 0.0668], ["N", 0.5, 0.5, 0.0668], ["N", 0.6667, 0.8333, 0.0668], ["N", 0.5, 0.0, 0.0668], ["N", 0.6667, 0.3333, 0.0668], ["N", 0.8333, 0.6667, 0.0668], ["N", 0.8333, 0.1667, 0.0668], ["Ga", 0.0, 0.5, 0.1072], ["Ga", 0.1667, 0.8333, 0.1072], ["Ga", 0.0, 0.0, 0.1072], ["Ga", 0.1667, 0.3333, 0.1072], ["Ga", 0.3333, 0.6667, 0.1072], ["Ga", 0.3333, 0.1667, 0.1072], ["Ga", 0.5, 0.5, 0.1072], ["Ga", 0.6667, 0.8333, 0.1072], ["Ga", 0.5, 0.0, 0.1072], ["Ga", 0.6667, 0.3333, 0.1072], ["Ga", 0.8333, 0.6667, 0.1072], ["Ga", 0.8333, 0.1667, 0.1072], ["N", 0.1667, 0.6667, 0.1204], ["N", 0.3333, 1.0, 0.1204], ["N", 0.1667, 0.1667, 0.1204], ["N", 0.3333, 0.5, 0.1204], ["N", 0.5, 0.8333, 0.1204], ["N", 0.5, 0.3333, 0.1204], ["N", 0.6667, 0.6667, 0.1204], ["N", 0.8333, 1.0, 0.1204], ["N", 0.6667, 0.1667, 0.1204], ["N", 0.8333, 0.5, 0.1204], ["N", 0.0, 0.8333, 0.1204], ["N", 1.0, 0.3333, 0.1204], ["Ga", 0.1667, 0.6667, 0.1607], ["Ga", 0.3333, 1.0, 0.1607], ["Ga", 0.1667, 0.1667, 0.1607], ["Ga", 0.3333, 0.5, 0.1607], ["Ga", 0.5, 0.8333, 0.1607], ["Ga", 0.5, 0.3333, 0.1607], ["Ga", 0.6667, 0.6667, 0.1607], ["Ga", 0.8333, 1.0, 0.1607], ["Ga", 0.6667, 0.1667, 0.1607], ["Ga", 0.8333, 0.5, 0.1607], ["Ga", 0.0, 0.8333, 0.1607], ["Ga", 1.0, 0.3333, 0.1607], ["N", 0.0, 0.5, 0.1739], ["N", 0.1667, 0.8333, 0.1739], ["N", 0.0, 0.0, 0.1739], ["N", 0.1667, 0.3333, 0.1739], ["N", 0.3333, 0.6667, 0.1739], ["N", 0.3333, 0.1667, 0.1739], ["N", 0.5, 0.5, 0.1739], ["N", 0.6667, 0.8333, 0.1739], ["N", 0.5, 0.0, 0.1739], ["N", 0.6667, 0.3333, 0.1739], ["N", 0.8333, 0.6667, 0.1739], ["N", 0.8333, 0.1667, 0.1739], ["Ga", 0.0, 0.5, 0.2143], ["Ga", 0.1667, 0.8333, 0.2143], ["Ga", 0.0, 0.0, 0.2143], ["Ga", 0.1667, 0.3333, 0.2143], ["Ga", 0.3333, 0.6667, 0.2143], ["Ga", 0.3333, 0.1667, 0.2143], ["Ga", 0.5, 0.5, 0.2143], ["Ga", 0.6667, 0.8333, 0.2143], ["Ga", 0.5, 0.0, 0.2143], ["Ga", 0.6667, 0.3333, 0.2143], ["Ga", 0.8333, 0.6667, 0.2143], ["Ga", 0.8333, 0.1667, 0.2143], ["N", 0.1667, 0.6667, 0.2275], ["N", 0.3333, 1.0, 0.2275], ["N", 0.1667, 0.1667, 0.2275], ["N", 0.3333, 0.5, 0.2275], ["N", 0.5, 0.8333, 0.2275], ["N", 0.5, 0.3333, 0.2275], ["N", 0.6667, 0.6667, 0.2275], ["N", 0.8333, 1.0, 0.2275], ["N", 0.6667, 0.1667, 0.2275], ["N", 0.8333, 0.5, 0.2275], ["N", 0.0, 0.8333, 0.2275], ["N", 1.0, 0.3333, 0.2275], ["H", 0.3333, 1.0, 0.2486], ["H", 0.1667, 0.1667, 0.2486], ["H", 0.3333, 0.5, 0.2486], ["H", 0.5, 0.8333, 0.2486], ["H", 0.6667, 0.6667, 0.2486], ["H", 0.6667, 0.1667, 0.2486], ["H", 0.8333, 0.5, 0.2486], ["H", 0.0, 0.8333, 0.2486], ["H", 1.0, 0.3333, 0.2486], ["B", 0.2996, 0.3844, 0.8015], ["O", 0.2515, 0.209, 0.6508], ["O", 0.2796, 0.1548, 0.9626], ["O", 0.3939, 0.7689, 0.8021], ["Pr", 0.7465, 0.6134, 0.8821], ["B", 0.7762, 0.4895, 0.6271], ["O", 0.4526, 0.4665, 0.9624], ["O", 0.2902, 0.3937, 0.7413], ["B", 0.9052, 0.4762, 0.8064], ["O", 0.5437, 0.1886, 0.9204], ["B", 0.5247, 0.0724, 0.7081], ["O", 0.8636, 0.3405, 0.8186], ["B", 0.4987, 0.4766, 0.9366], ["O", 0.0839, 0.4118, 0.7477], ["O", 0.0785, 0.304, 0.6944], ["O", 0.682, 0.8881, 0.838], ["O", 0.3958, 0.9248, 0.7684], ["O", 0.3163, 0.6853, 0.6174], ["O", 0.9793, 0.7596, 0.7713], ["O", 0.6279, 0.5801, 0.9276], ["B", 0.1957, 0.0967, 0.7481], ["B", 0.1578, 0.1506, 0.9605], ["B", 0.982, 0.3858, 0.7683], ["B", 0.6796, 0.2935, 0.9142], ["Pr", 0.5875, 0.7459, 0.7969], ["O", 0.2607, 0.0328, 0.7598], ["O", 0.5893, 0.1987, 0.6948], ["O", 0.1778, 0.9405, 0.879], ["O", 0.3889, 0.9497, 0.9298], ["O", 0.7817, 0.4906, 0.803], ["O", 0.8538, 0.7613, 0.9265], ["O", 0.6213, 0.8294, 0.6799], ["O", 0.6512, 0.6607, 0.6559], ["O", 0.9756, 0.4922, 0.7791], ["O", 0.6925, 0.3642, 0.6162], ["B", 0.6987, 0.7946, 0.6638], ["O", 0.8672, 0.5068, 0.7146], ["O", 0.6774, 0.8405, 0.9617], ["B", 0.1096, 0.7166, 0.8191], ["O", 0.1566, 0.2863, 0.9613], ["B", 0.9514, 0.977, 0.7486], ["O", 0.522, 0.7251, 0.7504], ["O", 0.1136, 0.8991, 0.662], ["O", 0.2594, 0.258, 0.8127], ["O", 0.4222, 0.1446, 0.6598], ["O", 0.5774, 0.3818, 0.6727], ["B", 0.2587, 0.0757, 0.8722], ["O", 0.0062, 0.5892, 0.8234], ["O", 0.7333, 0.6411, 0.7767], ["O", 0.0139, 0.4238, 0.663], ["O", 0.0244, 0.4701, 0.6148], ["B", 0.3036, 0.2702, 0.9078], ["O", 0.8494, 0.8796, 0.7674], ["O", 0.4304, 0.496, 0.8075], ["O", 0.7831, 0.2666, 0.9254], ["O", 0.027, 0.0361, 0.9627], ["O", 0.4295, 0.0573, 0.7276], ["B", 0.4862, 0.0804, 0.939], ["O", 0.3366, 0.6546, 0.714], ["O", 0.3534, 0.1436, 0.6142], ["Pr", 0.0504, 0.0566, 0.6817], ["O", 0.7284, 0.4438, 0.7552], ["B", 0.642, 0.6125, 0.6292], ["O", 0.9014, 0.2502, 0.7767], ["O", 0.1833, 0.4618, 0.9263], ["O", 0.1809, 0.8119, 0.6188], ["B", 0.5493, 0.4302, 0.6968], ["O", 0.2312, 0.3299, 0.612], ["B", 0.2238, 0.5819, 0.9423], ["B", 0.1725, 0.3413, 0.9347], ["B", 0.3459, 0.1694, 0.6404], ["O", 0.2223, 0.5635, 0.9699], ["B", 0.0963, 0.83, 0.8611], ["O", 0.2637, 0.7049, 0.9294], ["O", 0.1715, 0.2461, 0.9157], ["O", 0.6164, 0.6069, 0.8384], ["B", 0.3357, 0.2432, 0.8338], ["B", 0.6612, 0.0579, 0.6292], ["O", 0.4097, 0.3857, 0.7018], ["B", 0.7467, 0.5175, 0.7784], ["B", 0.858, 0.7608, 0.7714], ["O", 0.5322, 0.1037, 0.9659], ["O", 0.0764, 0.0777, 0.7605], ["O", 0.6453, 0.5032, 0.7162], ["O", 0.7668, 0.6105, 0.6184], ["B", 0.5306, 0.2408, 0.675], ["O", 0.211, 0.4053, 0.7854], ["O", 0.4578, 0.358, 0.8424], ["Pr", 0.8287, 0.9595, 0.9309], ["B", 0.7568, 0.656, 0.942], ["B", 0.0522, 0.3235, 0.6688], ["O", 0.1772, 0.7619, 0.7908], ["O", 0.9614, 0.7477, 0.8654], ["B", 0.3302, 0.8204, 0.7876], ["B", 0.3144, 0.3209, 0.7217], ["B", 0.1564, 0.8267, 0.6489], ["O", 0.4192, 0.3915, 0.9152], ["O", 0.9781, 0.9945, 0.6163], ["B", 0.1941, 0.399, 0.7576], ["O", 0.0588, 0.2407, 0.6477], ["B", 0.7593, 0.036, 0.8361], ["B", 0.4332, 0.6942, 0.7314], ["O", 0.2048, 0.8251, 0.9629], ["O", 0.8345, 0.9014, 0.6559], ["B", 0.6134, 0.9501, 0.6791], ["O", 0.8829, 0.5176, 0.6447], ["O", 0.1674, 0.8199, 0.8378], ["O", 0.3136, 0.1787, 0.8914], ["O", 0.8449, 0.1658, 0.9615], ["B", 0.9708, 0.4651, 0.6396], ["O", 0.7887, 0.1326, 0.6168], ["O", 0.206, 0.7357, 0.6578], ["O", 0.7118, 0.4041, 0.8986], ["O", 0.245, 0.1745, 0.7235], ["O", 0.2825, 0.1152, 0.8448], ["B", 0.8171, 0.2676, 0.9522], ["B", 0.2449, 0.7334, 0.63], ["O", 0.9348, 0.9616, 0.7216], ["B", 0.5085, 0.4878, 0.8306], ["O", 0.5223, 0.5438, 0.6158], ["B", 0.3613, 0.001, 0.7514], ["B", 0.8478, 0.2351, 0.803], ["O", 0.8072, 0.0698, 0.8628], ["B", 0.1825, 0.2632, 0.6353], ["O", 0.5342, 0.999, 0.6168], ["O", 0.6625, 0.0406, 0.6579], ["O", 0.7747, 0.0968, 0.8118], ["Pr", 0.0918, 0.5612, 0.7076], ["B", 0.7529, 0.4861, 0.7273], ["B", 0.0915, 0.7427, 0.7655], ["B", 0.8488, 0.9154, 0.6267], ["O", 0.1372, 0.7302, 0.7415], ["O", 0.8286, 0.3693, 0.971], ["O", 0.7266, 0.8426, 0.8866], ["O", 0.7716, 0.6055, 0.9662], ["O", 0.7255, 0.8348, 0.6134], ["B", 0.2846, 0.8292, 0.9416], ["O", 0.5534, 0.9692, 0.7024], ["B", 0.7356, 0.9208, 0.866]]}, "definitions": "The barrier for holes is the channel's valence edge less the insulator's, and that for electrons is the insulator's conduction edge less the channel's. By our own rule, the glass's valence edge passes over one filled level for every 20 anions, which in oxides usually puts it 0.2 to 0.7 eV under the highest, and with nitrogen can put it further. Its conduction edge passes over up to as many empty levels that are spread over fewer than ten atoms.", "run_times": ["r²SCAN and HSE06 on the channel's crystal in our DFT code (4 atoms): 11 s on 16 vCPUs (Intel Xeon).", "melt, quench and vibrations of the glass with PET-MAD, 6 runs (125 atoms): 2,729 to 3,702 s each on 4 vCPUs (AMD EPYC).", "r²SCAN relaxation of the glass in our DFT code, 6 runs (125 atoms): 337 to 1,354 s each on 16 vCPUs (Intel Xeon).", "levels of the glass in our DFT code, once with HSE06 and twice with dielectric-dependent PBE0, 6 runs (125 atoms): 328 to 942 s each on 16 vCPUs (Intel Xeon).", "melt and quench of the insulator on the channel with PET-MAD, 10 runs (307 atoms): 874 to 2,074 s each on 16 vCPUs (AMD EPYC, Intel Xeon).", "r²SCAN relaxation of the stack in our DFT code, 10 runs (397 atoms): 694 to 1,571 s each on 16 vCPUs (Intel Xeon)."]}